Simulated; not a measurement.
{"formula": "NaInBr4", "space_group": "P2_12_12_1", "property": "Bader charges", "method": {"name": "r²SCAN+rVV10, with Bader's analysis of the density", "program": "our DFT code", "known_error": "In our tests on over 100 crystals, our DFT code's and VASP's mean charges of an element differed by 0.01 e in the median, and by about 0.3 e at most, in perchlorates, where our DFT code's match a calculation with all the electrons."}, "notes": ["A Bader charge is not an oxidation state: in a salt it's usually smaller, and in an alloy it also counts how the atoms share the space.", "Our own script averages the atoms' charges, and gives any maximum of the density on a bond between two like atoms of a non-metal or metalloid to those atoms.", "The remaining notes are on the crystal's structure and ground state.", "The gap of a halide in r²SCAN+rVV10 is typically 25 to 35% too narrow, by our tests."], "values": {"mean_charges_e": {"Na": 0.89, "In": 1.46, "Br": -0.59}, "mean_basin_volumes_Å3": {"Na": 10.4, "In": 18.1, "Br": 39.4}}, "structure": {"cell": {"a": 6.72, "b": 10.336, "c": 10.827}, "sites": [["Na", "4a", 0.0565, 0.0328, 0.145], ["In", "4a", 0.0289, 0.7431, 0.7867], ["Br", "4a", 0.1478, 0.5491, 0.9069], ["Br", "4a", 0.1527, 0.7529, 0.2086], ["Br", "4a", 0.1772, 0.9458, 0.8835], ["Br", "4a", 0.1876, 0.7427, 0.576]], "relaxed_in": "r²SCAN+rVV10", "starting_structure": "a measured one from the Crystallography Open Database"}, "ground_state": {"method": "r²SCAN+rVV10", "program": "our DFT code", "energy_above_hull_meV_per_atom": 35, "magnetic_order": "none"}, "run_times": {"this_property": ["Our DFT code, r²SCAN+rVV10 single point with Bader charges (24 atoms, 54 k-points): 39 s on 16 vCPUs (AMD EPYC)."]}}